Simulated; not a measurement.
{"subject": "Diffusion of one S adatom on Ni(100)", "series": ["Adatoms on Ni(100), in which the adatom changes", "S adatoms on metals' fcc (100) faces, in which the substrate's metal changes"], "substrate": "The cell has Ni₈₀ and one adatom, in 10.05 × 10.05 Å at 90°, and is 23.0 Å high. It was cut from the fcc crystal (a = 3.554 Å in RPBE), with close-packed rows along x, and its lowest 32 atoms are held. In RPBE the slab's moments of over 0.3 μB are all parallel. The clean slab was relaxed in each semilocal method, also from one random shake, which found nothing lower by over 0.02 eV. No other reconstruction was tried, whatever the real face does.", "method": {"RPBE": "Plane-wave PAW in the DFT code, with a cutoff of 420 eV (the middle of a smooth one), 3 × 3 k-points centred on Γ, Gaussian smearing of 0.15 eV extrapolated to zero, and a dipole correction. Spin is collinear, with a free moment. Each site and saddle is converged to 0.03 eV/Å on DFT's own forces, and each saddle's DFT curvature along its path is negative or nearly zero, unless a doubt says otherwise. Forces had an SCF tolerance of 1e-6 eV an atom, which is looser than the default. Each energy had the default, and the program's search for lower electronic states. In a magnetic slab that search keeps the order of the slab's moments.", "r²SCAN+rVV10": "Converged in the same way at its own lattice constant (-2.5%), with a cutoff of 510 eV. Its points began at RPBE's, and it had no search of its own for other sites or paths.", "search": "The learned potential PET-OMat-S v1.0.0, corrected to this case's 7 RPBE points, proposed the structures. From 5 unlike places it found 1 site and traced 1 path between sites. Exchange with the surface's atoms isn't covered. Every energy here is DFT's, but which sites a saddle joins, and the stability of each point in other directions, rest on that corrected potential.", "left_out": "The energies have no zero-point or thermal part, and no spin–orbit coupling. The cell is neutral, and the surface has no defects but those named."}, "known_errors": ["Against 87 measured barriers on flat faces, mostly of metals, r²SCAN+rVV10's median error is 26% (0.08 eV), more often too high than too low, which misses our mark of 20%. Between cases that share an adatom or a substrate and differ by over 0.1 eV, it has the right order in 169 of 186 pairs, with a mean error of 47% of the mean difference. The measurements have errors too, and those of different laboratories sometimes differ severalfold. On the 67 that all three have, the median errors are 25% in r²SCAN+rVV10, 26% in PBEsol and 19% in RPBE.", "Against 26 measured adsorption energies of metal atoms, nearly all on metals, r²SCAN+rVV10's median error is 26% (0.53 eV; always guessing the measured median gives 15%), and it binds too strongly in 21. That misses our mark of 10%.", "A harder search from other starts, begun on another potential, was made for 24 random cases of this sort. It changed none of 31 barriers by over 0.03 eV, and 2 more had a value in only one of the searches. Rearranged structures are only met by chance, and it met one over 0.1 eV below the usual search's lowest in 1 of those cases. In one its lowest site was 1.6 eV (20%) higher.", "In 15 random cases on flat metals, two more layers with a finer k-mesh and more vacuum changed barriers by a mean of 0.01 eV (2% of their mean size) and at most 0.03 eV, and adsorption energies by a mean of 0.04 eV (1% or less of their mean size) and at most 0.14 eV. In 1 case the larger cell gave no barrier. In one more the two cells' lowest sites were unlike structures, 2.8 eV apart.", "In 11 random cases on flat metals, a wider cell changed barriers by a mean of 0.01 eV (3% of their mean size) and at most 0.07 eV, and adsorption energies by a mean of 0.04 eV (1% of their mean size) and at most 0.11 eV. In one more the two cells' lowest sites were unlike structures, 1.1 eV apart."], "meanings": "An adsorption energy is from the clean slab and the free atom, and is negative where the atom binds. A barrier for hopping is the highest saddle on the lowest route that was found from the adatom's lowest site to a copy of it, less that site's energy. A structure counts as rearranged, and not as a site, if an atom of the slab has left its place, or if the adatom lies over 2 Å below where it would touch the slab from above (by covalent radii).", "energies_eV": {"barrier for hopping, in the easiest direction": {"RPBE": 1.062, "r²SCAN+rVV10": 1.101}, "adsorption energy": {"RPBE": -5.408, "r²SCAN+rVV10": -6.178}}, "rates_per_second": {"about": "At 25, 100, 250 and 400 °C, for crossing one copy of that saddle from the site that its barrier counts from, by transition-state theory with no tunnelling or recrossing. Every method takes RPBE's prefactors, which treat the adatom alone, on a held slab, as a quantum harmonic oscillator. The prefactors haven't been checked against measurements, and an error of 0.1 eV in a barrier changes a rate 49-fold at 25 °C and 5.6-fold at 400 °C.", "hopping, in the easiest direction": {"prefactor": "5.3e12, 5.3e12, 5.3e12, 5.3e12 (from vibrations of 7.0, 7.0 and 8.1 THz at the site, and 7.6 and 10.0 THz across the saddle)", "RPBE": "6.0e-6, 2.4e-2, 3.1e2, 5.9e4", "r²SCAN+rVV10": "1.3e-6, 7.2e-3, 1.3e2, 3.0e4"}}, "routes_in_RPBE": {"barrier for hopping, in the easiest direction": "Routes of this height span the whole plane. On the corrected potential one of them has 1 move, of 2.5 Å, and advances by (0.0, 2.5) Å."}, "sites_and_saddles_in_RPBE": {"lowest site": {"place": "a fourfold hollow", "nearest_neighbours_A": "1 Ni at 2.21, 3 Ni at 2.22", "height_over_the_clean_slab's_outermost_atom_A": 1.35, "most_displaced_atom_of_the_slab": "Ni, by 0.08 Å", "adatom's_Bader_charge_e": -0.57, "adatom's_Hirshfeld_moment_muB_along_the_top_layer's": 0.05, "change_in_the_work_function_eV": 0.1, "atoms_around_the_adatom_A": "S 0.00 0.00 0.00; Ni 1.28 1.28 -1.28; Ni 1.28 -1.28 -1.28; Ni -1.28 -1.28 -1.28; Ni -1.28 1.28 -1.28; Ni 0.00 0.00 -3.09; Ni 0.00 2.51 -3.06; Ni 0.00 -2.51 -3.06; Ni -2.51 0.00 -3.06; Ni 2.51 0.00 -3.06"}, "saddle of the hop": {"energy_over_the_lowest_site_eV": 1.062, "place": "a bridge", "nearest_neighbours_A": "2 Ni at 2.10", "height_over_the_clean_slab's_outermost_atom_A": 1.7, "most_displaced_atom_of_the_slab": "Ni, by 0.11 Å", "adatom's_Bader_charge_e": -0.49, "adatom's_Hirshfeld_moment_muB_along_the_top_layer's": 0.16, "change_in_the_work_function_eV": 0.19, "adatom's_rough_share_of_the_motion_along_the_path": 0.94, "atoms_around_the_adatom_A": "S 0.00 0.00 0.00; Ni -1.33 0.00 -1.62; Ni 1.33 0.00 -1.62; Ni -1.26 2.52 -1.69; Ni 1.26 2.52 -1.69; Ni 1.26 -2.53 -1.69; Ni -1.26 -2.53 -1.69; Ni 0.00 1.25 -3.41; Ni 0.00 -1.26 -3.41; Ni -3.79 0.00 -1.72; Ni 3.79 0.00 -1.72"}}, "clean_surface": {"work_function_eV": {"RPBE": 4.72, "r²SCAN+rVV10": 5.06}, "top_layer's_d_band_centre_from_the_Fermi_level_eV": {"RPBE": {"Ni": -1.35}}, "largest_Hirshfeld_moment_of_an_atom_muB": {"RPBE": 0.75, "r²SCAN+rVV10": 0.79}}, "free_atom": {"moment_muB": {"RPBE": 2.0, "r²SCAN+rVV10": 2.0}}, "run_times": ["r²SCAN+rVV10 relaxation of a bulk metal in the DFT code (1 atoms): 9 s on 8 vCPUs (AMD EPYC).", "r²SCAN+rVV10 relaxation of a clean slab (80 atoms): 512 s on 16 vCPUs (AMD EPYC).", "RPBE relaxation of a bulk metal in the DFT code (1 atoms): 8 s on 8 vCPUs (AMD EPYC).", "RPBE relaxation of a clean slab, 2 runs (80 atoms): 27 to 224 s each on 16 vCPUs (AMD EPYC).", "search for sites and paths on the learned potential PET-OMat-S v1.0.0 (81 atoms): 45 s on 8 vCPUs (AMD EPYC).", "RPBE single points that steer the search in the DFT code, 2 runs (81 atoms): 15 to 30 s each on one H100.", "search for sites and paths on the learned potential PET-OMat-S v1.0.0, corrected to the DFT points so far, 2 runs (81 atoms): 102 to 117 s each on 8 vCPUs (AMD EPYC, Intel Xeon).", "RPBE points that settle a minimum, and its search for lower states, in the DFT code (81 atoms): 27 s on one H100.", "RPBE points that settle a saddle, and its search for lower states, in the DFT code (81 atoms): 37 s on one H100.", "RPBE single point of a clean slab, with the search for lower states, in the DFT code (80 atoms): 217 s on 16 vCPUs (AMD EPYC).", "RPBE states of a free atom in the DFT code (1 atoms): 31 s on 8 vCPUs (AMD EPYC).", "RPBE single points for the adatom's vibrations in the DFT code, 2 runs (81 atoms): 29 to 42 s each on one H100.", "r²SCAN+rVV10 single point of a clean slab, with the search for lower states, in the DFT code (80 atoms): 424 s on 16 vCPUs (AMD EPYC).", "r²SCAN+rVV10 states of a free atom in the DFT code (1 atoms): 369 s on 8 vCPUs (AMD EPYC).", "r²SCAN+rVV10 points that settle a minimum, and its search for lower states, in the DFT code (81 atoms): 47 s on one H100.", "r²SCAN+rVV10 points that settle a saddle, and its search for lower states, in the DFT code (81 atoms): 55 s on one H100."]}